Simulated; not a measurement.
{"formula": "YAl3(BO3)4", "space_group": "R32", "property": "elastic stiffness", "method": {"name": "r²SCAN, from the stresses under strains of about 1% with the atoms relaxed, at 0 K", "program": "dft", "known_error": "In our tests of r²SCAN on semiconductors and insulators without moments, the bulk modulus was typically 6% from the measured one (167 crystals), and the shear modulus 4%, mostly too high (57)."}, "notes": ["The constants are the independent ones, in Voigt's notation, with x along a and y in the plane of a and b.", "The first three moduli are a polycrystal's, as Hill's means of Reuss's and Voigt's bounds, and they give the sound speeds and the Debye temperature. The hydrostatic bulk modulus is a single crystal's, in the limit of zero pressure. The minimum conductivity is Cahill's estimate of what vibrations alone would carry in the same solid fully disordered, at high temperature, and isn't the crystal's.", "An elastically stable crystal can still have unstable vibrations.", "The remaining notes are on the crystal's structure and ground state.", "The gap in r²SCAN is typically 20 to 30% too narrow, by our tests."], "structure": {"cell": {"a": 9.286, "c": 7.225}, "sites": [["Y", "3a", 0, 0, 0], ["Al", "9d", 0.4442, 0, 0], ["B", "3b", 0, 0, 0.5], ["B", "9e", 0.557, 0, 0.5], ["O", "9e", 0.1488, 0, 0.5], ["O", "9e", 0.4087, 0, 0.5], ["O", "18f", 0.0331, 0.816, 0.1881]], "relaxed_in": "r²SCAN", "starting_structure": "a calculated one from the Materials Project"}, "values": {"bulk_modulus_GPa": 205, "shear_modulus_GPa": 91.6, "young_modulus_GPa": 239, "poisson_ratio": 0.31, "elastically_stable": true, "elastic_constants_GPa": {"C11": 418, "C12": 212, "C13": 98.5, "C33": 275, "C44": 75.4, "C14": 25.1}, "density_g_per_cm3": 3.74, "hydrostatic_bulk_modulus_GPa": 196, "bulk_modulus_bounds_GPa": [196, 214], "shear_modulus_bounds_GPa": [85.7, 97.5], "universal_anisotropy_index": 0.79, "bulk_over_shear_modulus": 2.24, "young_moduli_along_x_y_z_GPa": [283, 283, 244], "linear_compressibilities_along_x_y_z_per_TPa": [1.15, 1.15, 2.81], "longitudinal_sound_speed_km_per_s": 9.35, "transverse_sound_speed_km_per_s": 4.95, "mean_sound_speed_km_per_s": 5.53, "debye_temperature_K": 792, "minimum_lattice_thermal_conductivity_W_per_m_K": 2.5}, "measured": ["Measured: C11 404.7 GPa (295 K, ultrasonic pulse-echo).", "Measured: C12 211.4 GPa (295 K, ultrasonic pulse-echo).", "Measured: C13 97.5 GPa (295 K, ultrasonic pulse-echo).", "Measured: C33 270.9 GPa (295 K, ultrasonic pulse-echo).", "Measured: C44 74.9 GPa (295 K, ultrasonic pulse-echo).", "Measured: Debye temperature 820 K (calorimetric, approximate, from specific heat at 1.5-25 K).", "Measured: Debye temperature 820 K (calorimetric, approximate value, from 1.5-25 K data, specific heat).", "Measured: density 3.72 g/cm³ (huntite type, single crystal).", "Measured: density 3.7 g/cm³."], "ground_state": {"method": "r²SCAN", "program": "dft", "energy_above_hull_meV_per_atom": 0, "magnetic_order": "none"}, "run_times": {"this_property": ["r²SCAN relaxation in a fixed cell for the elastic constants, 5 runs (20 atoms, 100 k-points): from 5 s (1 step) to 18 s (6 steps) on 16 vCPUs (AMD EPYC), summing to 71 s."]}}